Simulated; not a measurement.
{"formula": "Y3Cu3Ga", "space_group": "C2/m", "property": "optical response and colour of a metal", "method": {"name": "r²SCAN", "program": "dft", "known_error": "In our tests on 21 metals, its reflectance near 633 nm missed the measured one by 4 percentage points in the median, but by 19 to 28 in copper, TiN and AuAl₂, and in an earlier test by 38 in VN."}, "notes": ["The spectrum is that of independent particles, without local fields or spin–orbit coupling. The free electrons' damping isn't calculated, but taken as 0.1 eV. The transitions between bands are smeared by 0.1 eV, and their lifetimes, which would smooth peaks and dips, are left out.", "A reflectance is a flat surface's at normal incidence, and the colour is that of its mirror reflection in daylight. They and ε are means over polarisations. The film is free-standing and has that mean ε, and the sunlight is AM1.5G. The sphere is far smaller than the wavelength, and a value for a range is a mean over photon energy.", "r²SCAN puts the filled d bands of Cu too high, so any transitions from them begin too low, in a true metal by some tenths of an eV.", "The lowest plasmon is taken as the first energy at which ε₁ rises through zero with an ε₂ under 2, or under 5 if that zero is sharp. The strongest peak of energy loss can lie far higher. Over 8 eV ε₁ often grazes zero, so the plasmon can be many eV wide, and another zero could have counted. Its energy hasn't been tested against measurement."], "structure": {"cell": {"a": 10.172, "b": 4.162, "c": 14.492, "beta": 109.51}, "sites": [["Y", "4i", 0.0409, 0, 0.3919], ["Y", "4i", 0.1039, 0, 0.921], ["Y", "4i", 0.2533, 0, 0.2328], ["Cu", "4i", 0.368, 0, 0.4574], ["Cu", "4i", 0.3983, 0, 0.9224], ["Cu", "4i", 0.4555, 0, 0.7668], ["Ga", "4i", 0.2527, 0, 0.6072]], "relaxed_in": "r²SCAN", "starting_structure": "a calculated one from the Alexandria database"}, "values": {"unscreened_plasma_energy_of_free_electrons_eV": 2.87, "least_unscreened_plasma_energy_over_polarisations_eV": 2.15, "polarisation_of_plasmon_and_onset": "in the direction in which the crystal conducts best", "lowest_plasmon_eV": 13.11, "interband_onset_eV": null, "reflectance_percent": {"450 nm": 40, "550 nm": 59, "633 nm": 63, "650 nm": 64}, "permittivity_at_633_nm": {"ε1": -8.9, "ε2": 13}, "interband_ε2": {"0.5 eV": 82, "0.75 eV": 61, "1 eV": 41, "1.25 eV": 28, "1.5 eV": 22, "2 eV": 13, "3 eV": 6.7, "5 eV": 6.8}, "plasmonic_quality_−ε1/ε2_at_633_nm": 0.66, "colour_CIELAB": {"L*": 81, "a*": -1, "b*": 18, "C*": 18}, "sunlight_absorbed_by_an_opaque_piece_percent": 38, "daylight_through_a_10_nm_film_percent": 40, "width_of_hyperbolic_range_eV": 0.0, "absorption_of_a_small_sphere_in_water_um2_per_um3": {"400 to 700 nm": 29, "700 to 1350 nm": 5.2}, "mean_interband_ε2_from_800_to_2500_nm": 44}, "ground_state": {"method": "r²SCAN", "program": "dft", "energy_above_hull_meV_per_atom": 45, "magnetic_order": "none"}, "notes_on_the_results": {"notes": ["The free electrons' plasma energy is 2.87 eV (3.8 along b, 2.3 at 45° from a and 2.1 at 25° from c). The plasmon is given for light polarised in the direction in which the crystal conducts best. That polarisation's ε₁ first rises through zero at 2.87 eV, but with an ε₂ of 5.8 that is too damped to count as a plasmon. The lowest zero that is sharp, or has little loss, is the plasmon at 13.11 eV.", "Up to 8 eV, the mean ε₂ of the transitions between bands has local peaks of 8.2 at 4.0 eV and 5.4 at 6.9 eV. For light polarised in the direction in which the crystal conducts best, the ε₂ of the transitions between bands is already over 1 at 0.3 eV, the lowest energy that is looked at, so no onset is given. A clear window, in which it stays under 1 just above the plasmon, is looked for only where the plasmon lies under 5 eV.", "At 633 nm, by axis, ε is −13 + 21i at 6° from a, −7.7 + 9.5i along b and −6.0 + 10i nearly perpendicular to the ab plane. Depending on the polarisation, the reflectance runs from 58 to 68%, a contrast of 10 points.", "The absorption of a small sphere of it in water has no strong, clear peak between 0.5 and 5 eV, but rises to 74 μm² per μm³ by 5 eV. The sphere's plasmon needs ε₁ near −3.5 and a small ε₂.", "From 2.65 eV to 4.95 eV, ε₁ is negative for one polarisation and positive for another, and that is the widest of several such stretches. But to count as hyperbolic it has to be larger in size than ε₂ in both, and no such range is 0.05 eV wide. Within that stretch it comes nearest at 3.02 eV, where ε is −2.4 + 7.7i nearly perpendicular to the bc plane and 2.1 + 6.6i at 9° from c."]}, "run_times": {"this_property": ["r²SCAN single point with independent-particle optics (14 atoms, 225 k-points, 219 bands, k·p interpolation between the k-points): 79 s on 16 vCPUs (AMD EPYC)."]}}